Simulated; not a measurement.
{"formula": "YScAl4", "space_group": "F-43m", "property": "plasma frequency and Fermi velocity", "method": {"name": "r²SCAN", "program": "The DFT code and BoltzTraP2 26.3.1", "known_error": "In our tests on 28 metals, its plasma frequencies missed the measured ones by 13% in the median and were mostly too high, most of all in the magnets Fe and FeSn, at 1.7 and 2.6 times the measured."}, "notes": ["BoltzTraP2 interpolated the bands from 165 irreducible k-points. The sums over the Fermi surface are at 300 K, without spin–orbit coupling. The plasma frequency is Drude's, unscreened. All electrons are taken to have one mean free path λ, which isn't calculated. Correlations that make electrons heavier are left out."], "structure": {"cell": {"a": 7.712}, "sites": [["Y", "4a", 0, 0, 0], ["Sc", "4c", 0.25, 0.25, 0.25], ["Al", "16e", 0.6248, 0.6248, 0.6248]], "relaxed_in": "r²SCAN", "starting_structure": "a calculated one from the Alexandria database"}, "values": {"plasma_frequency_eV": 3.85, "rms_fermi_velocity_1e5_m_per_s": 4.36, "resistivity_times_mean_free_path_1e-16_ohm_m2": 15.7}, "ground_state": {"method": "r²SCAN", "program": "dft", "energy_above_hull_meV_per_atom": 11, "magnetic_order": "none"}, "notes_on_the_results": {"notes": ["On their own k-mesh, these sums have 0.57 states per eV and atom at the Fermi level."]}, "run_times": {"this_property": ["r²SCAN single point with band energies, 5 runs (6 atoms, 7×7×7 k-mesh): from 7 s (bands at 35 k-points) to 14 s (bands at 320 k-points) on 4 vCPUs (AMD EPYC), summing to 57 s.", "BoltzTraP2, band interpolation and Boltzmann transport, 3 runs (6 atoms, 4 bands): from 8 s (35 irreducible k-points) to 10 s (72 irreducible k-points) on 4 vCPUs (AMD EPYC), summing to 26 s.", "Together these used 5.5 vCPU-minutes."]}}